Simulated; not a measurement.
{"formula": "MgCoBO4", "space_group": "Pnma", "property": "point defect", "of": {"defect": "Be on B's site"}, "method": {"name": "HSE06 supercell at one k-point, with the atoms held where r²SCAN left them after a search in PBEsol, and corrected for its size", "program": "VASP 6.6.1, with our DFT code for the band gap and the permittivities, and pydefect 0.10.1 for the correction"}, "notes": ["Charges from +1 to −1 were calculated, in a supercell of 112 atoms whose images lie 10.3 Å apart. There, at one mean-value k-point, away from Γ, VASP relaxed eight defect structures with PBEsol, and then, with r²SCAN, the best at each charge that the defect held. A relaxation stops, often at its first step in the second functional, once it is predicted to gain under 4 meV more in the first or 8 meV in the second, and that gain is counted. One that runs out of steps may have up to 50 meV left. The size correction (after Kumagai and Oba) uses a static permittivity of 6.6 to 9.0 by axis.", "This method has missed carriers that trap themselves on low-spin Co in its oxides, so it may miss one on Co here, and a level near a band edge may in truth be deeper.", "Only the nearest neighbours are listed, so longer bonds may be left out. The host's Co may turn high-spin beside a defect, which wasn't sought, so lower states may have been missed.", "HSE06 may make the gap of a non-magnetic compound of Co far too wide, as it does pyrite's by over 1 eV, so levels may lie nearer one edge or both than is given.", "The remaining notes are on the crystal's structure and ground state.", "The gap in r²SCAN is typically 20 to 30% too narrow, by our tests."], "caution": "Some of these results are doubtful; see the notes after them.", "values": {"host_band_gap_eV": 4.4, "stable_charges": [0, -1], "transition_levels": [{"charges": "0/-1", "above_valence_band_eV": 1.38, "below_conduction_band_eV": 3.02}]}, "structure": {"cell": {"a": 9.837, "b": 5.682, "c": 4.319}, "sites": [["Mg", "4c", 0.2264, 0.25, 0.4898], ["Co", "4a", 0, 0, 0], ["B", "4c", 0.414, 0.25, 0.9151], ["O", "4c", 0.0532, 0.25, 0.7426], ["O", "4c", 0.4173, 0.25, 0.2526], ["O", "8d", 0.1501, 0.5398, 0.2782]], "relaxed_in": "r²SCAN", "starting_structure": "a guess, made by putting other elements into another crystal's structure, and relaxing or resizing it with learned potentials"}, "ground_state": {"method": "r²SCAN", "program": "our DFT code", "energy_above_hull_meV_per_atom": 0, "magnetic_order": "none"}, "notes_on_the_results": {"notes": ["VASP then ran HSE06 on four of the defect's structures and on the perfect cell, with the atoms held. Those are the states that were stable in r²SCAN or might become so, and the hybrid hasn't tested any other charge. The valence-band top is the perfect cell's highest level, moved by r²SCAN's step from its k-point to the true top, and the gap of 4.4 eV is HSE06's by our DFT code.", "As the Fermi level rises through the gap, the defect's charge goes from 0 to −1. (0/−1) lies 1.38 eV above the valence-band top and 3.02 eV below the conduction-band bottom. No positive state was found to be stable in the gap.", "Counting from the valence-band top, the study from r²SCAN's energies, in the same gap, has (+1/0) at 1.25 eV; (0/−1) at 2.19 eV. Not all of that study's levels are settled.", "At a charge of −1, it has 4 O at 1.58 to 1.66 Å, where B had 4 O at 1.46 to 1.53 Å. At a charge of 0, with one unpaired electron and 85% of the atoms' spin on one Co, it has 4 O at 1.56 to 1.78 Å, where B had 4 O at 1.46 to 1.53 Å.", "At a charge of 0, HSE06 leaves a force of 1.5 eV/Å, net of any in the perfect cell, on an atom, so that state might gain up to some tenths of an eV by relaxing."], "on_the_method": {"known_error": "Only two deep acceptors' levels were checked, which were 0.06 and 0.13 eV deeper than measured."}}, "run_times": {"this_property": ["Our DFT code, r²SCAN single point (28 atoms, 40 k-points): 10 s on 4 vCPUs (Intel Xeon).", "Our DFT code, HSE06 single point with band energies (28 atoms, 48 k-points, bands at 2 k-points): 2.0 min on 16 vCPUs (Intel Xeon).", "Our DFT code, r²SCAN single point with band energies (28 atoms, 105 k-points, bands at 4 k-points): 15 s on 4 vCPUs (Intel Xeon).", "Our DFT code, r²SCAN DFPT Γ-point phonons, permittivity and Born charges with their ground state (28 atoms, 60 k-points, further k-points of its own for the field's response): 1.7 min on 16 vCPUs (Intel Xeon).", "pydefect, finite-size charge corrections, 17 runs: 1 to 4 s each on 4 vCPUs (AMD EPYC), summing to 44 s.", "Its runs, timed or not, include those on the perfect crystal, and the semilocal search for the defect's structures."]}}